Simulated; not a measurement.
{"formula": "SbTe3", "space_group": "C2/m", "property": "Mössbauer parameters", "of": {"nucleus": "121Sb"}, "method": {"name": "r²SCAN+rVV10", "program": "dft", "known_error": "In our tests its isomer shifts missed 16 measured ones by 0.5 mm/s on average, and its quadrupole couplings missed 83 measured ones of various elements, three of them Sb's, by 10% in the median."}, "notes": ["The parameters are for atoms at rest. Velocities are for the γ ray of 37.13 keV. The coupling is eQVzz, for the ground level's tabulated quadrupole moment Q of −543 mb (Stone, IAEA, INDC(NDS)-0833, 2021).", "The isomer shift is against InSb, from the density at the nucleus by a straight line that is fitted to the measured shifts of 16 sites. In our tests that line put InSb itself at +0.47 mm/s, and not at zero. How well it ranks similar crystals hasn't been tested.", "Spin–orbit coupling is left out, which can move the gradients at and beside Sb and Te. In our tests it moved some heavy elements' by next to nothing, and Bi's in Bi₂Se₃ by over half.", "Where the asymmetry is near 1, the signs and Vzz's axis say little."], "caution": "Some of these results are doubtful; see the notes after them.", "values": {"sites": {"Sb": {"isomer_shift_mm_per_s": -4.01, "quadrupole_coupling_mm_per_s": 0.24, "Vzz_1e21_V_per_m2": 0.54, "asymmetry": 0.98}}}, "structure": {"cell": {"a": 7.649, "b": 4.386, "c": 7.854, "beta": 108.38}, "sites": [["Sb", "2a", 0, 0, 0], ["Te", "2d", 0, 0.5, 0.5], ["Te", "4i", 0.2548, 0, 0.7616]], "relaxed_in": "r²SCAN+rVV10", "starting_structure": "a calculated one from the Alexandria database"}, "ground_state": {"method": "r²SCAN+rVV10", "program": "dft", "energy_above_hull_meV_per_atom": 111, "magnetic_order": "none"}, "notes_on_the_results": {"notes": ["At Sb, a coarser mesh of k-points changes the quadrupole coupling by 0.06 mm/s.", "At Sb the asymmetry is so near 1 that the quadrupole coupling and Vzz have no sign.", "By Löwdin's projections, Sb's valence shell holds 1.87 s and 3.06 p electrons, of which the p orbital along the axis of Vzz holds 1.02 electrons, and the two across it 1.02 each on average. These counts move charge from anions to cations, so they compare only between sites with like neighbours, and to about 0.03 electron. In our tests an imbalance of under 0.2 electron followed the gradient poorly. In a few test crystals an s electron was worth about −19 mm/s of shift, and a p electron +1.", "The remaining notes are on the crystal's structure and ground state.", "The crystal's structure is within 0.1 Å of space group R-3m."]}, "run_times": {"this_property": ["r²SCAN+rVV10 single point with electric field gradients, 2 runs (4 atoms): 18 s (3,249 k-points) and 36 s (8,112 k-points) on 16 vCPUs (AMD EPYC).", "r²SCAN+rVV10 single point (4 atoms, 1,800 k-points): 17 s on 16 vCPUs (AMD EPYC).", "Together these used 19 vCPU-minutes."]}}